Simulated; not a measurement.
{"formula": "SrScPt", "space_group": "P4/nmm", "property": "orbital make-up of the electronic states", "method": {"name": "r²SCAN, with Löwdin's projections of the states", "program": "our DFT code", "known_error": "In our tests on 61 crystals, our DFT code and VASP agreed within 0.05 eV on a centre and 1 point on a share nine times in ten, but another choice of orbitals often changes a share by 10 to 60% of itself, and typically moves a centre by 0.1 eV, or by 0.3 for an early metal's d and 0.7 for a metal's p."}, "notes": ["Our DFT code projects the states on free atoms' orbitals, made orthogonal by Löwdin's method, and our own script averages over energy, so counts and shares are approximate.", "A shell's centre is the mean energy of the middle 80% of its filled states, over all its element's atoms, and its marks are the means around their 10% and 90% points. Its count includes its share of the bonds, so a formally empty shell has one too.", "Energies are from the Fermi level, and states are counted down to −12 eV, or −17 for Sc 3d. A shell may have gaps between its marks, so its centre is a mean and needn't be a level. Weight in a distant band can pull a mark far out, and the centre too.", "Densities of states are of both spins, and are converged to about 5%, except beside narrow peaks and in dips. Those at the Fermi level are averaged over about 0.1 eV, so beside a steep edge they take in its tail.", "The rest of the states lies in shells that aren't named, such as most elements' outer s, or in no orbital, as between the atoms. Most metals' empty p shells aren't projected on, so their neighbours' counts and shares take in part of that weight.", "The empty d shell of Sr is projected on for the shares, and not for the counts.", "The d shells of Sr and Sc are wide enough to take in part of the neighbours' states, so their weight in the filled states and at the Fermi level can be too high.", "These states are calculated without spin–orbit coupling, which would split Pt 5d."], "structure": {"origin_choice": 2, "cell": {"a": 4.532, "c": 7.922}, "sites": [["Sr", "2c", 0.25, 0.25, 0.3546], ["Sc", "2a", 0.75, 0.25, 0], ["Pt", "2c", 0.25, 0.25, 0.8107]], "relaxed_in": "r²SCAN", "starting_structure": "a calculated one from the Open Quantum Materials Database"}, "values": {"filled_shells": {"Sc 3d": {"electrons_per_atom": 1.8, "centre_eV": -2.45, "lower_mark_eV": -4.1, "upper_mark_eV": -0.2}, "Pt 5d": {"electrons_per_atom": 9.2, "centre_eV": -3.68, "lower_mark_eV": -4.0, "upper_mark_eV": -3.3}}, "states_at_the_fermi_level_per_eV_per_atom": 0.98, "mean_states_per_eV_per_atom_in_ranges_from_the_fermi_level": {"−1.5 to 0 eV": 0.5, "−0.3 to 0 eV": 0.55, "0 to 0.3 eV": 1.46, "0 to 1.5 eV": 1.17}, "shares_at_the_fermi_level_percent": {"Sc 3d": 45, "Sr 4d": 27, "Pt 5d": 5, "the rest": 23}, "states_at_the_fermi_level_per_eV_per_atom_of_its_element": {"Sr 4d": 0.78, "Sc 3d": 1.33, "Pt 5d": 0.14}}, "ground_state": {"method": "r²SCAN", "program": "our DFT code", "energy_above_hull_meV_per_atom": 5, "magnetic_order": "none"}, "notes_on_the_results": {"notes": ["Within 1.5 eV of the Fermi level the density of states, per eV and atom and averaged over about 0.1 eV, is highest (2.43) at +1.30 eV. Within 1.5 eV of the Fermi level it is lowest (0.21) at −0.80 eV."]}, "run_times": {"this_property": ["Our DFT code, r²SCAN single point with density of states, 2 runs (6 atoms, 320 k-points, 2,025-point k-mesh for the density of states): 40 to 41 s each on 4 vCPUs (AMD EPYC).", "Of these, the runs added for the analysis of the shells (methods run: r²SCAN) used 2.7 vCPU-minutes.", "Of these, the runs added for the analysis of the Fermi level (methods run: r²SCAN) used 2.7 vCPU-minutes.", "A calculation may also rest on runs that weren't added for it."]}}